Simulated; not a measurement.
{"material": "amorphous SiO₂/largely crystalline HfO₂ with an oxide layer of 75% Ti and 25% Eu", "family": "dipole layers between amorphous silica and largely crystalline hafnia", "design": {"dopant": "Eu", "codopant": "Ti", "share": 75}, "added_cations_1e14_per_cm2": {"Eu": 1.81, "Ti": 5.44}, "method": "Learned potentials made this structure. NEP89 quenched the two films, and PET-MAD relaxed them, and then, with every mass set to 25 u, melted the middle of the stack at 5000 K, held it at 3200 K for 4.5 ps, cooled it to 1400 K in 9 ps and then to 100 K, and relaxed it. r²SCAN in VASP at 420 eV (PAW, Γ point, dipole correction) then relaxed it for up to 12 steps, towards 0.12 eV/Å. Atoms tagged 0 stayed where the potentials put them, and those tagged 2 moved as one body. A threshold shift is the vacuum step of a blank, which is the same stack with a layer of HfO₂, less this stack's. The learned potential is poor for open 4f shells, so it melted Y in place of Eu, and only the DFT relaxation tells the two apart. There Eu is trivalent, with its 4f electrons held in the core, so their levels are left out of the gap. Our DFT code has no PAW file of Eu, Gd or Yb with 4f in the core, so VASP calculated these cells. The undoped ones are our DFT code's.", "check_against_measurements": "This method missed its check: for six elements, differences between mean shifts were 0.32 V off, where 0.25 was allowed and predicting no change gives 0.44. That supports a large change's direction, and not its size. The other quantities are unchecked. No measured shift was compared for Eu. Measured with Ti alone, in other stacks: about +0.25 V for 1 nm of its oxide (Maeng et al., Applied Physics Letters 96, 082905, 2010).", "limits": "There is no silicon channel, gate metal or fixed charge, and the layer was put at the interface by hand. The potentials have no explicit long-range electrostatics. PET-MAD's energies favour large dipoles more than r²SCAN's do, so it probably exaggerates differences between layers. The slab's free faces can set its gap. The melt's height is fixed by an assumed volume for each oxide, which the added thickness mostly repeats.", "note": "This is one small glass. Its step scatters from glass to glass by 0.6 to 1.2 V, depending on the layer, so only the mean of many is a prediction. A state's shares are of its weight inside VASP's PAW spheres, and another division would give other shares.", "zero_of_the_shifts": "The blank only adds HfO₂ to HfO₂, which should shift nothing, yet its vacuum step lies 0.26 ± 0.05 V from that of the stack with no layer, for an unknown cause. So the zero of these shifts is unsure by about that much, and those from the blank were mostly more negative than the measured ones. This layer's mean shift is negative from the blank and positive from the stack with no layer, so the calculation doesn't show which way it moves a threshold.", "threshold_shift_of_all_cells_V": {"mean": -0.197, "standard_error": 0.057, "cells": 125, "mean_from_the_stack_with_no_layer": 0.061}, "r2SCAN": {"vacuum_step_hafnia_less_silica_eV": -2.285, "slab_gap_eV": 3.411, "highest_filled_state_shares": {"O": 0.93, "Si": 0.01, "Hf": 0.0, "Ti": 0.02, "Eu": 0.05}, "lowest_empty_state_shares": {"O": 0.07, "Si": 0.01, "Hf": 0.03, "Ti": 0.88, "Eu": 0.01}, "threshold_shift_V": 0.946, "largest_force_left_eV_per_angstrom": 0.1, "dopants": {"Eu": {"effective_coordination_number": 5.39, "oxygen_bond_angstrom": 2.297, "share_of_its_oxygens_on_Si": 0.55, "share_of_its_oxygens_on_Hf": 0.36}, "Ti": {"effective_coordination_number": 4.16, "oxygen_bond_angstrom": 1.865, "share_of_its_oxygens_on_Si": 0.48, "share_of_its_oxygens_on_Hf": 0.29}}, "Si_O_Si_bridges": 38, "oxygens_on_one_Si": 20, "O_O_bonds": 0}, "structure_from_the_learned_potentials": {"cell_angstrom": [10.5, 10.5, 29.0], "elements": "O Si O O O O Si O O O Si O O O Si O O Si O Si O Si O O O Si O Si Si O Si Si O O O O Si O O O O O Si O O O O O Si Si Si Si O O O O O O O O Si O O Si Si Si O O Si O Si O Hf O O O Hf Hf Hf O O O Hf Hf O O O Hf Hf O O Hf O O O O Hf O O Hf Hf Hf O O O O O O Hf O Hf O O O O O Hf O Hf Hf O Hf O Hf O O O O O O Hf O Hf O O O O O Hf Hf O O O O O O O O Ti Ti Ti O O Eu O O O O Ti Eu Ti O O O Ti O O", "tags": "10101111011001011011101010001011110111000010000100101010010000010110110022222221112212211212111112211222112221112121212121212121221122121211121111111111111111111111111", "positions_angstrom": [[5.309, 1.975, 13.423], [9.276, 6.598, 8.719], [1.16, 10.172, 10.173], [2.996, 5.014, 5.002], [6.423, 1.447, 10.962], [8.686, 10.286, 10.518], [9.925, 6.383, 11.256], [7.016, 7.68, 16.278], [1.563, 6.036, 6.732], [8.699, 6.229, 10.181], [1.244, 4.74, 16.768], [9.256, 2.443, 7.286], [2.486, 1.594, 8.726], [9.189, 7.376, 15.192], [8.118, 1.306, 7.175], [8.887, 2.308, 10.798], [7.534, 4.948, 14.927], [5.619, 5.34, 8.273], [3.282, 0.804, 11.064], [2.607, 0.268, 9.691], [6.798, 3.836, 12.259], [3.418, 9.474, 7.256], [4.076, 3.31, 11.314], [8.483, 7.932, 8.2], [10.403, 8.931, 13.224], [4.455, 5.193, 5.704], [5.246, 6.572, 5.342], [1.819, 4.564, 6.069], [4.009, 2.538, 14.194], [4.248, 5.209, 7.362], [2.878, 2.25, 11.66], [1.266, 4.095, 9.993], [3.841, 5.846, 11.949], [1.507, 2.848, 11.021], [0.328, 7.123, 8.665], [4.237, 7.031, 14.911], [9.241, 2.136, 12.428], [0.423, 5.188, 10.832], [0.644, 3.569, 8.573], [4.739, 2.2, 7.419], [10.146, 8.079, 6.291], [4.772, 8.794, 6.68], [8.583, 8.102, 16.478], [6.522, 4.073, 7.753], [7.016, 1.912, 6.141], [3.622, 9.763, 8.858], [6.17, 6.789, 7.8], [6.404, 6.422, 13.359], [5.922, 2.996, 6.662], [5.887, 7.631, 6.427], [7.834, 1.172, 10.168], [8.675, 8.676, 6.775], [0.085, 5.429, 15.905], [8.685, 10.321, 6.823], [2.707, 4.802, 9.721], [0.257, 4.085, 5.966], [2.465, 3.141, 6.59], [10.43, 7.904, 11.044], [2.119, 8.528, 7.109], [7.323, 1.287, 8.59], [10.026, 3.853, 7.419], [3.101, 0.407, 6.523], [5.366, 3.873, 5.402], [3.27, 0.585, 16.414], [0.922, 7.451, 7.172], [6.515, 2.229, 12.399], [1.8, 0.51, 15.866], [9.201, 5.213, 7.82], [3.998, 4.826, 10.711], [5.296, 5.24, 9.837], [3.167, 1.871, 7.27], [7.318, 8.254, 5.937], [9.612, 2.465, 22.469], [8.257, 9.469, 23.929], [3.006, 5.964, 23.939], [8.257, 5.964, 23.931], [9.625, 5.964, 22.462], [6.956, 4.212, 23.568], [9.625, 9.466, 22.46], [9.115, 3.722, 17.998], [3.762, 0.96, 18.026], [9.021, 0.862, 18.303], [1.71, 7.714, 23.569], [6.962, 7.715, 23.56], [1.651, 6.13, 20.222], [8.198, 0.729, 21.979], [5.807, 2.467, 23.997], [0.257, 2.554, 18.422], [8.089, 7.484, 19.832], [2.949, 4.207, 21.988], [0.912, 3.115, 16.482], [1.702, 0.717, 23.576], [1.699, 6.257, 13.692], [3.956, 9.538, 20.092], [9.338, 5.962, 20.359], [2.556, 5.665, 16.564], [5.206, 9.468, 18.215], [0.555, 2.465, 23.998], [5.478, 4.212, 22.184], [5.31, 2.399, 18.663], [2.639, 4.45, 19.919], [4.373, 5.965, 22.466], [0.229, 4.212, 22.186], [5.817, 5.97, 23.989], [1.226, 8.343, 15.312], [9.464, 2.46, 20.324], [2.961, 7.717, 21.985], [5.476, 0.719, 22.184], [4.36, 2.466, 22.476], [4.166, 6.035, 20.34], [2.601, 0.722, 19.902], [4.279, 4.163, 18.611], [5.818, 9.463, 23.99], [6.719, 2.257, 17.182], [5.488, 7.716, 22.172], [2.729, 2.098, 13.273], [6.955, 0.718, 23.568], [4.05, 1.771, 15.626], [4.372, 9.466, 22.468], [10.487, 9.492, 18.562], [2.998, 2.468, 23.957], [2.547, 7.806, 19.848], [8.199, 4.206, 21.98], [8.391, 4.228, 19.776], [0.565, 5.968, 23.993], [1.443, 8.177, 18.021], [3.006, 9.468, 23.94], [4.146, 2.198, 20.362], [0.229, 0.719, 22.185], [2.948, 0.728, 21.99], [5.251, 6.04, 18.574], [6.554, 10.085, 16.854], [1.704, 4.212, 23.575], [8.249, 2.467, 23.948], [9.032, 9.436, 20.157], [0.239, 7.716, 22.176], [3.945, 7.609, 18.168], [8.212, 7.717, 21.975], [7.929, 0.97, 19.976], [2.747, 7.667, 16.377], [6.299, 8.015, 19.085], [0.565, 9.462, 23.992], [7.029, 5.655, 19.385], [9.031, 1.512, 15.546], [1.079, 0.67, 18.404], [9.353, 6.211, 12.764], [1.322, 9.46, 20.206], [10.313, 0.897, 12.597], [10.278, 9.714, 11.33], [3.419, 5.816, 13.717], [7.819, 0.879, 16.764], [6.902, 2.793, 19.883], [5.575, 5.49, 16.705], [0.081, 0.032, 14.765], [1.65, 2.584, 19.954], [1.196, 4.475, 18.407], [9.277, 9.598, 16.478], [3.858, 9.539, 16.492], [0.18, 7.337, 14.157], [9.283, 3.722, 15.509], [6.18, 6.386, 15.292], [9.487, 3.489, 13.28], [6.16, 0.432, 19.296], [3.931, 4.15, 14.326], [7.662, 5.205, 13.116], [9.034, 7.751, 18.051], [7.832, 1.539, 13.063]]}, "structure_after_r2SCAN": {"cell_angstrom": [10.5, 10.5, 29.0], "elements": "O Si O O O O Si O O O Si O O O Si O O Si O Si O Si O O O Si O Si Si O Si Si O O O O Si O O O O O Si O O O O O Si Si Si Si O O O O O O O O Si O O Si Si Si O O Si O Si O Hf O O O Hf Hf Hf O O O Hf Hf O O O Hf Hf O O Hf O O O O Hf O O Hf Hf Hf O O O O O O Hf O Hf O O O O O Hf O Hf Hf O Hf O Hf O O O O O O Hf O Hf O O O O O Hf Hf O O O O O O O O Ti Ti Ti O O Eu O O O O Ti Eu Ti O O O Ti O O", "tags": "10101111011001011011101010001011110111000010000100101010010000010110110022222221112212211212111112211222112221112121212121212121221122121211121111111111111111111111111", "positions_angstrom": [[5.388, 2.023, 13.433], [9.276, 6.598, 8.719], [1.164, 10.173, 10.134], [2.996, 5.014, 5.002], [6.47, 1.482, 10.985], [8.697, 10.295, 10.524], [9.953, 6.388, 11.251], [7.158, 7.794, 16.259], [1.563, 6.036, 6.732], [8.71, 6.238, 10.193], [1.386, 4.841, 16.766], [9.256, 2.443, 7.286], [2.486, 1.594, 8.726], [9.341, 7.49, 15.206], [8.118, 1.306, 7.175], [8.928, 2.322, 10.754], [7.601, 5.095, 14.878], [5.619, 5.34, 8.273], [3.266, 0.804, 11.083], [2.617, 0.272, 9.69], [6.846, 3.897, 12.264], [3.418, 9.474, 7.256], [4.094, 3.317, 11.317], [8.483, 7.932, 8.2], [10.522, 8.946, 13.193], [4.455, 5.193, 5.704], [5.246, 6.572, 5.342], [1.819, 4.564, 6.069], [4.09, 2.601, 14.194], [4.248, 5.209, 7.362], [2.894, 2.262, 11.671], [1.277, 4.093, 9.986], [3.903, 5.873, 11.932], [1.524, 2.855, 11.029], [0.328, 7.123, 8.665], [4.327, 7.139, 14.916], [9.338, 2.154, 12.369], [0.429, 5.182, 10.825], [0.644, 3.569, 8.573], [4.739, 2.2, 7.419], [10.146, 8.079, 6.291], [4.772, 8.794, 6.68], [8.73, 8.188, 16.501], [6.522, 4.073, 7.753], [7.016, 1.912, 6.141], [3.622, 9.763, 8.858], [6.17, 6.789, 7.8], [6.39, 6.556, 13.333], [5.922, 2.996, 6.662], [5.887, 7.631, 6.427], [7.857, 1.182, 10.157], [8.675, 8.676, 6.775], [0.223, 5.537, 15.912], [8.685, 10.321, 6.823], [2.718, 4.806, 9.726], [0.257, 4.085, 5.966], [2.465, 3.141, 6.59], [10.467, 7.896, 11.034], [2.119, 8.528, 7.109], [7.323, 1.287, 8.59], [10.026, 3.853, 7.419], [3.101, 0.407, 6.523], [5.366, 3.873, 5.402], [3.409, 0.664, 16.448], [0.922, 7.451, 7.172], [6.59, 2.282, 12.405], [1.922, 0.553, 15.962], [9.201, 5.213, 7.82], [4.015, 4.83, 10.706], [5.315, 5.233, 9.837], [3.167, 1.871, 7.27], [7.318, 8.254, 5.937], [9.724, 2.576, 22.455], [8.369, 9.58, 23.916], [3.118, 6.076, 23.925], [8.368, 6.075, 23.917], [9.736, 6.074, 22.448], [7.067, 4.323, 23.554], [9.736, 9.577, 22.447], [9.254, 3.83, 18.027], [3.888, 1.054, 18.054], [9.156, 0.993, 18.311], [1.822, 7.825, 23.555], [7.074, 7.826, 23.547], [1.81, 6.237, 20.185], [8.31, 0.84, 21.965], [5.919, 2.578, 23.983], [0.394, 2.667, 18.427], [8.217, 7.58, 19.83], [3.06, 4.318, 21.974], [1.042, 3.211, 16.488], [1.814, 0.828, 23.562], [1.788, 6.255, 13.652], [4.088, 9.647, 20.112], [9.456, 6.064, 20.37], [2.686, 5.789, 16.577], [5.345, 9.567, 18.25], [0.666, 2.576, 23.985], [5.589, 4.323, 22.17], [5.442, 2.5, 18.682], [2.784, 4.544, 19.907], [4.484, 6.076, 22.453], [0.34, 4.323, 22.172], [5.928, 6.081, 23.975], [1.408, 8.396, 15.265], [9.584, 2.573, 20.334], [3.073, 7.828, 21.971], [5.588, 0.83, 22.171], [4.472, 2.577, 22.462], [4.306, 6.135, 20.346], [2.714, 0.833, 19.913], [4.431, 4.268, 18.627], [5.93, 9.574, 23.977], [6.82, 2.362, 17.183], [5.599, 7.827, 22.159], [2.792, 2.14, 13.3], [7.067, 0.829, 23.554], [4.145, 1.862, 15.642], [4.484, 9.578, 22.455], [10.628, 9.6, 18.566], [3.11, 2.579, 23.943], [2.685, 7.921, 19.842], [8.311, 4.317, 21.966], [8.512, 4.338, 19.775], [0.677, 6.079, 23.979], [1.592, 8.317, 18.011], [3.118, 9.579, 23.927], [4.264, 2.317, 20.365], [0.34, 0.83, 22.172], [3.059, 0.84, 21.976], [5.383, 6.15, 18.59], [6.702, 10.158, 16.899], [1.816, 4.323, 23.561], [8.361, 2.578, 23.934], [9.17, 9.544, 20.152], [0.351, 7.826, 22.162], [4.082, 7.711, 18.187], [8.324, 7.828, 21.961], [8.063, 1.085, 19.967], [2.896, 7.778, 16.388], [6.434, 8.113, 19.098], [0.676, 9.573, 23.978], [7.168, 5.764, 19.372], [9.141, 1.572, 15.545], [1.192, 0.785, 18.451], [9.389, 6.238, 12.772], [1.457, 9.557, 20.212], [10.38, 0.889, 12.525], [10.306, 9.721, 11.303], [3.53, 5.891, 13.707], [7.938, 0.984, 16.787], [7.038, 2.898, 19.862], [5.691, 5.62, 16.723], [0.23, 0.092, 14.733], [1.779, 2.693, 19.963], [1.359, 4.554, 18.403], [9.44, 9.677, 16.541], [4.03, 9.631, 16.517], [0.321, 7.376, 14.143], [9.391, 3.823, 15.426], [6.263, 6.518, 15.287], [9.681, 3.478, 13.221], [6.288, 0.549, 19.311], [4.039, 4.217, 14.316], [7.649, 5.343, 13.06], [9.167, 7.816, 18.069], [7.926, 1.619, 13.06]]}, "run_times": ["melt and quench of 2 cells with the learned potential PET-MAD, 64 runs (167 atoms): 2,162 to 5,588 s each on 4 vCPUs (AMD EPYC, Intel Xeon).", "r²SCAN relaxation in VASP, 128 runs (167 atoms): 905 to 18,581 s each on 16 vCPUs (AMD EPYC, Intel Xeon).", "HSE06 single point in VASP, 4 runs (167 atoms): 1,545 to 2,309 s each on 16 vCPUs (AMD EPYC)."]}